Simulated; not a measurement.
{"material": "VPd₃ on GaN(0001)", "family": "contacts to nitride semiconductors", "design": {"semiconductor": "GaN", "face": "(0001)", "contact": "VPd3"}, "name": "VPd₃ on GaN(0001)", "semiconductor": "GaN", "semiconductor_face": "(0001)", "contact": "VPd3", "contact_structure": "relaxed from COD 2311010", "contact_space_group": "I4/mmm", "spin": "none, so any magnetic order is left out", "terminating_element": null, "segregated_element": null, "method": "Periodic cells of alternating semiconductor and contact, each with two interfaces and its own orientation of the contact, which takes the strain. The learned potential PET-MAD chose each cell's endings and arrangement. Our DFT code then relaxed all but the semiconductor's middle in r²SCAN (PAW, 480 eV). A barrier joins r²SCAN's Fermi level to the bulk's HSE06 band edges through the electrostatic potential in that middle, with spin–orbit coupling in the valence edge. It is the named face's, and the interface energy is the mean of that face's and the opposite one's. The interface energy is against the bulk semiconductor and the strained contact, whose strain energy is the learned potential's, at the chemical potentials given, which are in the middle of any range that is left free, and against the pure element for any added atoms. That with no reservoir has each cell at the potentials that favour it least, of those that the two crystals allow. A relaxation has settled once its forces are under 0.12 eV/Å and the next step promises under 0.03 eV, or once they are under 0.35 eV/Å and two steps have gained under 0.03 eV.", "check_against_measurements": {"summary": "This method failed its comparison with measurements on such contacts. Against published electron barriers of 13 contacts on GaN and AlN, it was 1.16 eV off (root mean square), though studies of n-type and p-type layers differ by more than that among themselves. Within one study, the difference between two contacts was 1.00 eV off, which is worse than the 0.42 eV of predicting none. AlGaN₂, BN, most compounds and interface energies are unchecked. That comparison came before the search was made to favour stoichiometric faces, and a rerun of most of its cases was still worse than predicting none. The calculated gaps of GaN and AlN are 3.15 and 5.61 eV, against a measured 3.43 (Liu et al., MRS Proceedings) and 6.02 (Physical Review B 82, 075208, 2010). So these values are this method's, and aren't known to be a real contact's.", "properties": {}}, "notes": ["on this polar face the barrier is rough, as the potential's slope in the semiconductor's middle is followed in a straight line to the face", "every interface is clean and at 0 K; the search lets the outer 3 to 4 Å of each crystal mix, which for a reactive metal can take up most or all of the contact, as that may be only 11 Å thick", "the search is short and can miss the lowest arrangement, and the barriers have no image lowering or band bending", "the k-mesh is shifted to leave out the zone's centre, so states at a band's very edge aren't sampled; a negative barrier means that the Fermi level lies in the band, and its size is rough", "VASP supplied the band edges' small steps from the k-mesh to the true extrema, and the spin–orbit shift", "in choosing the cells, any more or less N than a stoichiometric face has was priced at whichever end of the semiconductor's range of chemical potentials favours it least", "the search could add or remove outer atoms, so the element that meets the contact needn't be the one that usually ends this face"], "electron_barrier_eV": 1.15, "hole_barrier_eV": 2.01, "hse06_band_gap_eV": 3.15, "interface_energy_J_per_m2": 1.45, "interface_energy_with_no_reservoir_J_per_m2": 1.56, "values_are": "means over the cells", "cells_without_a_result": 0, "barrier_standard_error_eV": 0.16, "barrier_standard_error_is": "from the 0.27 eV by which such a contact's cells usually scatter", "chemical_potentials_against_the_elements_eV": {"Ga": -0.65, "N": -0.65, "V": -0.49, "Pd": -0.16}, "cells": [{"contact_face": "(001)", "contact_strains_percent": [1.7, -2.1], "area_angstrom2": 44.0, "formula": "Ga46N46Pd36V11", "electron_barrier_eV": 1.35, "hole_barrier_eV": 1.8, "interface_energy_J_per_m2": 1.44, "rough_electron_barrier_at_the_opposite_face_eV": 1.44, "k_mesh": [6, 4, 1], "largest_force_eV_per_angstrom": 0.072, "relaxation_settled": true, "thickest_mixed_layer_angstrom": 0.8, "contact_atoms": 47, "contact_atoms_over_3.6_angstrom_from_the_semiconductors": 30, "structure_from_the_learned_potential": {"lattice_angstrom": [[0.0, 5.523, 0.0], [-7.971, -2.761, 0.0], [-3.794, -3.577, 39.455]], "species": ["Pd", "Pd", "Pd", "Pd", "Pd", "Pd", "Ga", "N", "Pd", "Pd", "Pd", "V", "V", "N", "N", "N", "N", "N", "Ga", "Ga", "Ga", "Ga", "Ga", "N", "N", "N", "N", "N", "Ga", "Ga", "Ga", "Ga", "Ga", "N", "N", "N", "N", "N", "Ga", "Ga", "Ga", "Ga", "Ga", "N", "N", "N", "N", "N", "Ga", "Ga", "Ga", "Ga", "Ga", "N", "N", "N", "N", "N", "Ga", "Ga", "Ga", "Ga", "Ga", "N", "N", "N", "N", "N", "Ga", "Ga", "Ga", "Ga", "Ga", "N", "N", "N", "N", "N", "Ga", "Ga", "Ga", "Ga", "Ga", "N", "N", "N", "N", "N", "Ga", "Ga", "Ga", "Ga", "Ga", "N", "N", "N", "N", "N", "Ga", "Ga", "Ga", "Ga", "Ga", "Pd", "Pd", "Pd", "Pd", "Pd", "Pd", "V", "Pd", "Pd", "V", "V", "Pd", "Pd", "Pd", "Pd", "Pd", "Pd", "Pd", "V", "Pd", "V", "Pd", "V", "Pd", "Pd", "Pd", "Pd", "Pd", "Pd", "Pd", "V", "Pd", "V", "Pd", "V", "Pd"], "cartesian_positions_angstrom": [[-4.432, 1.275, -15.045], [-1.715, 1.296, -15.033], [-1.745, 4.098, -15.014], [-4.434, -1.44, -15.007], [-7.044, -1.313, -14.651], [-7.046, 1.418, -14.662], [-3.11, 2.575, -13.373], [-1.462, 4.884, -13.046], [-5.461, 2.664, -12.711], [-0.744, 2.661, -12.697], [-3.612, -0.104, -12.714], [-5.991, 0.077, -12.608], [-0.123, 0.226, -12.56], [-6.347, 0.001, -10.774], [-7.969, -2.744, -10.664], [-1.556, 2.755, -10.655], [-4.797, 2.76, -10.619], [-3.203, 0.001, -10.606], [-1.621, 4.589, -10.086], [-3.176, 1.842, -10.097], [-6.358, 1.858, -10.037], [-4.742, -0.948, -10.03], [-7.968, -0.899, -10.023], [-1.592, 4.606, -8.111], [-6.386, 1.825, -8.099], [-7.951, -0.92, -8.091], [-3.181, 1.852, -8.11], [-4.792, -0.919, -8.084], [-3.183, 0.011, -7.474], [-1.596, 2.769, -7.468], [-4.776, 2.755, -7.464], [-0.007, -0.007, -7.46], [-6.37, -0.003, -7.435], [-6.376, 0.001, -5.495], [-3.186, -0.0, -5.515], [-4.783, 2.76, -5.511], [0.002, 0.001, -5.51], [-1.592, 2.762, -5.513], [-0.002, 1.842, -4.866], [-4.776, -0.921, -4.869], [-6.375, 1.844, -4.865], [-1.594, 4.602, -4.87], [-3.186, 1.84, -4.871], [0.0, 1.841, -2.917], [-4.783, -0.92, -2.917], [-6.377, 1.841, -2.917], [-1.594, 4.602, -2.917], [-3.188, 1.841, -2.917], [-6.377, 0.0, -2.277], [-3.188, 0.0, -2.277], [-4.783, 2.761, -2.277], [0.0, 0.0, -2.277], [-1.594, 2.761, -2.277], [-6.377, 0.0, -0.32], [-3.188, 0.0, -0.32], [-4.783, 2.761, -0.32], [0.0, 0.0, -0.32], [-1.594, 2.761, -0.32], [0.0, 1.841, 0.32], [-4.783, -0.92, 0.32], [-6.377, 1.841, 0.32], [-1.594, 4.602, 0.32], [-3.188, 1.841, 0.32], [0.0, 1.841, 2.277], [-4.783, -0.92, 2.277], [-6.377, 1.841, 2.277], [-1.594, 4.602, 2.277], [-3.188, 1.841, 2.277], [-6.377, 0.0, 2.917], [-3.188, 0.0, 2.917], [-4.783, 2.761, 2.917], [0.0, 0.0, 2.917], [-1.594, 2.761, 2.917], [-6.379, -0.002, 4.876], [-3.188, 0.0, 4.874], [-4.783, 2.76, 4.875], [-0.003, -0.0, 4.874], [-1.596, 2.761, 4.875], [-0.003, 1.84, 5.507], [-4.781, -0.919, 5.502], [-6.38, 1.842, 5.501], [-1.595, 4.601, 5.506], [-3.187, 1.84, 5.507], [-6.383, 1.843, 7.459], [-4.78, -0.919, 7.461], [-1.596, 4.6, 7.467], [-3.187, 1.838, 7.47], [-0.006, 1.838, 7.469], [-4.787, 2.761, 8.074], [-6.378, 0.001, 8.073], [-3.186, -0.003, 8.095], [-0.006, -0.004, 8.095], [-1.597, 2.765, 8.099], [-6.38, -0.0, 10.034], [-4.789, 2.759, 10.035], [-3.188, -0.009, 10.068], [-0.006, 5.514, 10.067], [-1.599, 2.763, 10.068], [-4.789, -0.922, 10.714], [-7.959, -0.914, 10.71], [-6.379, 1.838, 10.722], [-3.209, 1.847, 10.715], [-1.596, 4.6, 10.81], [-5.529, 0.505, 12.914], [-5.547, 3.264, 12.916], [-0.24, 0.541, 12.946], [-2.864, 0.544, 12.945], [-2.885, 3.311, 12.938], [-0.227, 3.31, 12.931], [-1.551, 1.885, 14.822], [-6.858, -0.857, 14.813], [-4.221, 1.901, 14.818], [-4.213, -0.865, 14.876], [-6.863, 1.898, 14.876], [-1.554, 4.665, 14.84], [-2.883, 0.52, 16.786], [-2.882, 3.276, 16.781], [-0.221, 3.277, 16.779], [-0.221, 0.52, 16.78], [-5.541, 3.276, 16.782], [-5.542, 0.518, 16.783], [-6.866, -0.865, 18.74], [-4.223, -0.865, 18.716], [-4.21, 1.9, 18.716], [-1.536, 1.897, 18.717], [-1.55, 4.656, 18.712], [-6.872, 1.902, 18.734], [-5.526, 0.525, 20.672], [-5.528, 3.27, 20.681], [-2.882, 3.276, 20.618], [-2.882, 0.516, 20.62], [-0.232, 0.513, 20.692], [-0.233, 3.283, 20.678], [-1.589, 1.899, 22.605], [-6.852, -0.854, 22.596], [-6.88, 1.876, 22.571], [-4.074, 1.902, 22.641], [-4.189, -0.859, 22.625], [-1.682, 4.652, 22.627]]}, "structure_relaxed_in_r2scan": {"lattice_angstrom": [[0.0, 5.523, 0.0], [-7.971, -2.761, 0.0], [-3.801, -3.589, 39.419]], "species": ["Pd", "Pd", "Pd", "Pd", "Pd", "Pd", "Ga", "N", "Pd", "Pd", "Pd", "V", "V", "N", "N", "N", "N", "N", "Ga", "Ga", "Ga", "Ga", "Ga", "N", "N", "N", "N", "N", "Ga", "Ga", "Ga", "Ga", "Ga", "N", "N", "N", "N", "N", "Ga", "Ga", "Ga", "Ga", "Ga", "N", "N", "N", "N", "N", "Ga", "Ga", "Ga", "Ga", "Ga", "N", "N", "N", "N", "N", "Ga", "Ga", "Ga", "Ga", "Ga", "N", "N", "N", "N", "N", "Ga", "Ga", "Ga", "Ga", "Ga", "N", "N", "N", "N", "N", "Ga", "Ga", "Ga", "Ga", "Ga", "N", "N", "N", "N", "N", "Ga", "Ga", "Ga", "Ga", "Ga", "N", "N", "N", "N", "N", "Ga", "Ga", "Ga", "Ga", "Ga", "Pd", "Pd", "Pd", "Pd", "Pd", "Pd", "V", "Pd", "Pd", "V", "V", "Pd", "Pd", "Pd", "Pd", "Pd", "Pd", "Pd", "V", "Pd", "V", "Pd", "V", "Pd", "Pd", "Pd", "Pd", "Pd", "Pd", "Pd", "V", "Pd", "V", "Pd", "V", "Pd"], "cartesian_positions_angstrom": [[-4.428, 1.268, -15.037], [-1.692, 1.29, -15.02], [-1.726, 4.102, -14.978], [-4.431, -1.446, -14.976], [-7.031, -1.276, -14.558], [-7.039, 1.462, -14.636], [-3.1, 2.557, -13.398], [-1.499, 4.831, -13.047], [-5.43, 2.666, -12.673], [-0.76, 2.633, -12.65], [-3.561, -0.034, -12.702], [-5.931, 0.141, -12.666], [-0.148, 0.196, -12.598], [-6.337, 0.008, -10.816], [-7.979, -2.748, -10.699], [-1.56, 2.764, -10.636], [-4.802, 2.764, -10.621], [-3.205, 0.012, -10.603], [-1.625, 4.596, -10.072], [-3.18, 1.85, -10.08], [-6.37, 1.851, -10.051], [-4.749, -0.938, -10.037], [-7.96, -0.902, -10.045], [-1.595, 4.608, -8.102], [-6.392, 1.823, -8.102], [-7.95, -0.924, -8.101], [-3.187, 1.852, -8.097], [-4.796, -0.919, -8.083], [-3.189, 0.009, -7.469], [-1.593, 2.766, -7.471], [-4.784, 2.756, -7.466], [-0.005, -0.006, -7.458], [-6.374, -0.004, -7.436], [-6.378, 0.001, -5.494], [-3.189, -0.001, -5.511], [-4.786, 2.759, -5.51], [-0.0, 0.001, -5.508], [-1.591, 2.761, -5.514], [-0.003, 1.841, -4.866], [-4.78, -0.922, -4.869], [-6.377, 1.843, -4.866], [-1.596, 4.601, -4.872], [-3.188, 1.84, -4.874], [0.0, 1.841, -2.917], [-4.783, -0.92, -2.917], [-6.377, 1.841, -2.917], [-1.594, 4.602, -2.917], [-3.188, 1.841, -2.917], [-6.377, 0.0, -2.277], [-3.188, 0.0, -2.277], [-4.783, 2.761, -2.277], [0.0, 0.0, -2.277], [-1.594, 2.761, -2.277], [-6.377, 0.0, -0.32], [-3.188, 0.0, -0.32], [-4.783, 2.761, -0.32], [0.0, 0.0, -0.32], [-1.594, 2.761, -0.32], [0.0, 1.841, 0.32], [-4.783, -0.92, 0.32], [-6.377, 1.841, 0.32], [-1.594, 4.602, 0.32], [-3.188, 1.841, 0.32], [0.0, 1.841, 2.277], [-4.783, -0.92, 2.277], [-6.377, 1.841, 2.277], [-1.594, 4.602, 2.277], [-3.188, 1.841, 2.277], [-6.377, 0.0, 2.917], [-3.188, 0.0, 2.917], [-4.783, 2.761, 2.917], [0.0, 0.0, 2.917], [-1.594, 2.761, 2.917], [-6.378, 0.005, 4.874], [-3.188, 0.006, 4.871], [-4.783, 2.767, 4.874], [-0.001, 0.006, 4.871], [-1.595, 2.767, 4.875], [-0.001, 1.846, 5.51], [-4.781, -0.913, 5.506], [-6.38, 1.848, 5.506], [-1.595, 4.61, 5.507], [-3.189, 1.845, 5.51], [-6.383, 1.856, 7.462], [-4.778, -0.906, 7.462], [-1.595, 4.617, 7.462], [-3.19, 1.85, 7.468], [-0.001, 1.85, 7.469], [-4.788, 2.775, 8.092], [-6.373, 0.015, 8.091], [-3.184, 0.009, 8.11], [-0.005, 0.01, 8.11], [-1.596, 2.78, 8.099], [-6.374, 0.013, 10.042], [-4.788, 2.771, 10.045], [-3.187, 0.002, 10.077], [-0.004, 5.526, 10.077], [-1.597, 2.779, 10.049], [-4.788, -0.913, 10.752], [-7.965, -0.89, 10.726], [-6.379, 1.849, 10.762], [-3.198, 1.867, 10.731], [-1.594, 4.602, 10.818], [-5.522, 0.438, 12.939], [-5.554, 3.196, 12.936], [-0.246, 0.528, 12.92], [-2.862, 0.528, 12.925], [-2.882, 3.302, 12.941], [-0.228, 3.306, 12.936], [-1.551, 1.859, 14.782], [-6.881, -0.885, 14.798], [-4.197, 1.877, 14.806], [-4.212, -0.879, 14.859], [-6.862, 1.871, 14.862], [-1.554, 4.663, 14.834], [-2.881, 0.503, 16.78], [-2.879, 3.259, 16.776], [-0.222, 3.259, 16.77], [-0.218, 0.5, 16.768], [-5.539, 3.26, 16.754], [-5.544, 0.501, 16.751], [-6.868, -0.88, 18.722], [-4.239, -0.875, 18.698], [-4.211, 1.888, 18.706], [-1.523, 1.872, 18.704], [-1.553, 4.635, 18.697], [-6.865, 1.891, 18.715], [-5.525, 0.518, 20.669], [-5.528, 3.262, 20.679], [-2.884, 3.261, 20.59], [-2.881, 0.498, 20.609], [-0.233, 0.495, 20.696], [-0.235, 3.274, 20.671], [-1.554, 1.878, 22.571], [-6.852, -0.855, 22.591], [-6.893, 1.868, 22.561], [-4.045, 1.903, 22.632], [-4.221, -0.87, 22.573], [-1.717, 4.627, 22.633]]}}, {"contact_face": "(112)", "contact_strains_percent": [1.7, 1.1], "area_angstrom2": 52.8, "formula": "Ga53N54Pd37V12", "electron_barrier_eV": 0.84, "hole_barrier_eV": 2.31, "interface_energy_J_per_m2": 1.37, "rough_electron_barrier_at_the_opposite_face_eV": 1.3, "k_mesh": [6, 4, 1], "largest_force_eV_per_angstrom": 0.095, "relaxation_settled": true, "thickest_mixed_layer_angstrom": 0.2, "contact_atoms": 49, "contact_atoms_over_3.6_angstrom_from_the_semiconductors": 32, "structure_from_the_learned_potential": {"lattice_angstrom": [[0.0, 5.523, 0.0], [-9.565, 0.0, 0.0], [2.395, 2.367, 36.881]], "species": ["V", "Pd", "V", "Pd", "Pd", "Pd", "Pd", "Pd", "Pd", "Pd", "Pd", "Pd", "Pd", "Pd", "V", "V", "N", "N", "N", "N", "N", "N", "Ga", "Ga", "Ga", "Ga", "Ga", "Ga", "N", "N", "N", "N", "N", "N", "Ga", "Ga", "Ga", "Ga", "Ga", "Ga", "N", "N", "N", "N", "N", "N", "Ga", "Ga", "Ga", "Ga", "Ga", "Ga", "N", "N", "N", "N", "N", "N", "Ga", "Ga", "Ga", "Ga", "Ga", "Ga", "N", "N", "N", "N", "N", "N", "Ga", "Ga", "Ga", "Ga", "Ga", "Ga", "N", "N", "N", "N", "N", "N", "Ga", "Ga", "Ga", "Ga", "Ga", "Ga", "N", "N", "N", "N", "N", "N", "Ga", "Ga", "Ga", "Ga", "Ga", "Ga", "N", "N", "N", "N", "Ga", "N", "N", "Ga", "Ga", "Ga", "Ga", "Ga", "N", "N", "N", "N", "N", "V", "Ga", "Ga", "Ga", "Ga", "Ga", "N", "V", "Pd", "Pd", "Pd", "Pd", "Pd", "Pd", "Pd", "Pd", "Pd", "Pd", "Pd", "Pd", "Pd", "V", "V", "V", "V", "Pd", "Pd", "Pd", "Pd", "Pd", "Pd", "V", "V", "Pd", "Pd", "Pd", "Pd", "Pd", "Pd"], "cartesian_positions_angstrom": [[-3.941, 3.052, -14.954], [-8.826, 0.277, -15.018], [-8.804, 3.236, -14.92], [-1.568, 1.735, -14.994], [-4.028, 0.482, -14.943], [-6.409, 4.502, -14.923], [-6.462, 1.732, -14.862], [-1.685, 4.495, -14.848], [-9.402, 1.804, -12.927], [-4.653, 4.47, -12.927], [-4.786, 1.806, -12.717], [-7.277, 3.262, -12.698], [-2.284, 2.944, -12.673], [-0.093, 4.717, -12.666], [-7.032, 0.232, -12.604], [-2.538, 0.331, -12.579], [-6.43, 0.045, -10.802], [-3.102, 0.034, -10.787], [-4.784, 2.716, -10.661], [-7.94, 2.777, -10.656], [-9.556, 5.498, -10.611], [-1.622, 2.763, -10.588], [-4.773, 4.593, -10.173], [-9.566, 1.845, -10.102], [-6.381, 1.874, -10.023], [-3.187, 1.872, -10.002], [-7.995, 4.583, -10.008], [-1.553, 4.575, -10.006], [-4.779, 4.613, -8.192], [-9.557, 1.844, -8.113], [-6.376, 1.832, -8.086], [-7.956, 4.604, -8.074], [-3.194, 1.831, -8.068], [-1.601, 4.606, -8.068], [-4.785, 2.774, -7.473], [-1.584, 2.753, -7.454], [-9.562, 0.014, -7.453], [-7.976, 2.755, -7.451], [-6.359, 5.519, -7.46], [-3.199, 5.516, -7.454], [-6.367, -0.001, -5.513], [-7.97, 2.76, -5.503], [-3.196, -0.004, -5.509], [-4.783, 2.77, -5.521], [0.003, 0.001, -5.504], [-1.592, 2.76, -5.504], [-7.967, 4.603, -4.869], [0.001, 1.841, -4.863], [-4.782, 4.601, -4.86], [-6.373, 1.843, -4.87], [-1.593, 4.602, -4.869], [-3.189, 1.842, -4.872], [-7.971, 4.602, -2.917], [0.0, 1.841, -2.917], [-4.783, 4.602, -2.917], [-6.377, 1.841, -2.917], [-1.594, 4.602, -2.917], [-3.188, 1.841, -2.917], [-6.377, 0.0, -2.277], [-7.971, 2.761, -2.277], [-3.188, 0.0, -2.277], [-4.783, 2.761, -2.277], [0.0, 0.0, -2.277], [-1.594, 2.761, -2.277], [-6.377, 0.0, -0.32], [-7.971, 2.761, -0.32], [-3.188, 0.0, -0.32], [-4.783, 2.761, -0.32], [0.0, 0.0, -0.32], [-1.594, 2.761, -0.32], [-7.971, 4.602, 0.32], [0.0, 1.841, 0.32], [-4.783, 4.602, 0.32], [-6.377, 1.841, 0.32], [-1.594, 4.602, 0.32], [-3.188, 1.841, 0.32], [-7.971, 4.602, 2.277], [0.0, 1.841, 2.277], [-4.783, 4.602, 2.277], [-6.377, 1.841, 2.277], [-1.594, 4.602, 2.277], [-3.188, 1.841, 2.277], [-6.377, 0.0, 2.917], [-7.971, 2.761, 2.917], [-3.188, 0.0, 2.917], [-4.783, 2.761, 2.917], [0.0, 0.0, 2.917], [-1.594, 2.761, 2.917], [-6.379, 0.002, 4.887], [-7.972, 2.758, 4.881], [-3.19, -0.004, 4.906], [-4.786, 2.76, 4.891], [-0.0, 0.001, 4.886], [-1.593, 2.76, 4.892], [-7.972, 4.597, 5.49], [0.006, 1.841, 5.505], [-4.799, 4.596, 5.487], [-6.385, 1.842, 5.506], [-1.58, 4.597, 5.485], [-3.19, 1.852, 5.487], [-7.974, 4.596, 7.448], [-9.558, 1.842, 7.476], [-6.389, 1.845, 7.478], [-3.192, 1.843, 7.49], [-3.191, 5.517, 7.885], [-1.589, 4.598, 7.499], [-4.792, 4.597, 7.502], [-6.402, 0.01, 8.081], [-9.546, 0.007, 8.086], [-7.975, 2.774, 8.108], [-1.579, 2.746, 8.114], [-4.803, 2.745, 8.125], [-1.579, 2.733, 10.027], [-4.804, 2.732, 10.042], [-6.462, 5.503, 10.041], [-9.487, 5.496, 10.05], [-7.981, 2.847, 10.1], [-7.967, 4.638, 10.732], [-3.182, 1.959, 10.825], [-4.912, 4.511, 10.85], [-1.475, 4.498, 10.856], [-0.002, 1.858, 10.876], [-6.393, 1.858, 10.885], [-3.188, 5.502, 10.769], [-3.19, 5.508, 12.806], [-7.979, 5.533, 12.966], [-7.894, 2.758, 12.974], [-5.498, 1.365, 13.126], [-3.162, 2.806, 13.116], [-0.875, 1.332, 13.13], [-0.797, 4.124, 13.154], [-5.54, 4.17, 13.157], [-3.937, 1.367, 15.338], [-8.753, 4.109, 15.342], [-8.756, 1.381, 15.331], [-3.929, 4.136, 15.338], [-1.552, 5.515, 15.366], [-6.316, 5.499, 15.387], [-6.397, 2.721, 15.306], [-1.578, 2.723, 15.379], [-9.566, 5.525, 17.493], [-4.805, 5.497, 17.497], [-4.791, 2.781, 17.504], [-9.569, 2.722, 17.516], [-2.415, 1.368, 17.578], [-7.171, 1.381, 17.537], [-2.383, 4.115, 17.552], [-7.201, 4.124, 17.576], [-7.956, 2.686, 19.757], [-3.189, 2.8, 19.747], [-3.165, 5.458, 19.784], [-7.952, 5.583, 19.762], [-0.744, 4.137, 19.705], [-5.581, 4.134, 19.75], [-0.808, 1.372, 19.766], [-5.51, 1.354, 19.686]]}, "structure_relaxed_in_r2scan": {"lattice_angstrom": [[0.0, 5.523, 0.0], [-9.565, 0.0, 0.0], [2.387, 2.289, 36.791]], "species": ["V", "Pd", "V", "Pd", "Pd", "Pd", "Pd", "Pd", "Pd", "Pd", "Pd", "Pd", "Pd", "Pd", "V", "V", "N", "N", "N", "N", "N", "N", "Ga", "Ga", "Ga", "Ga", "Ga", "Ga", "N", "N", "N", "N", "N", "N", "Ga", "Ga", "Ga", "Ga", "Ga", "Ga", "N", "N", "N", "N", "N", "N", "Ga", "Ga", "Ga", "Ga", "Ga", "Ga", "N", "N", "N", "N", "N", "N", "Ga", "Ga", "Ga", "Ga", "Ga", "Ga", "N", "N", "N", "N", "N", "N", "Ga", "Ga", "Ga", "Ga", "Ga", "Ga", "N", "N", "N", "N", "N", "N", "Ga", "Ga", "Ga", "Ga", "Ga", "Ga", "N", "N", "N", "N", "N", "N", "Ga", "Ga", "Ga", "Ga", "Ga", "Ga", "N", "N", "N", "N", "Ga", "N", "N", "Ga", "Ga", "Ga", "Ga", "Ga", "N", "N", "N", "N", "N", "V", "Ga", "Ga", "Ga", "Ga", "Ga", "N", "V", "Pd", "Pd", "Pd", "Pd", "Pd", "Pd", "Pd", "Pd", "Pd", "Pd", "Pd", "Pd", "Pd", "V", "V", "V", "V", "Pd", "Pd", "Pd", "Pd", "Pd", "Pd", "V", "V", "Pd", "Pd", "Pd", "Pd", "Pd", "Pd"], "cartesian_positions_angstrom": [[-3.893, 3.049, -14.931], [-8.872, 0.273, -15.009], [-8.83, 3.173, -14.832], [-1.617, 1.692, -14.95], [-4.091, 0.462, -14.932], [-6.475, 4.487, -14.871], [-6.505, 1.719, -14.835], [-1.709, 4.488, -14.832], [-9.454, 1.762, -12.872], [-4.715, 4.442, -12.896], [-4.782, 1.81, -12.728], [-7.304, 3.178, -12.656], [-2.279, 2.972, -12.655], [-0.041, 4.671, -12.688], [-7.014, 0.261, -12.649], [-2.628, 0.304, -12.611], [-6.423, 0.035, -10.826], [-3.11, 0.025, -10.788], [-4.781, 2.717, -10.66], [-7.952, 2.771, -10.636], [-9.562, 5.513, -10.614], [-1.616, 2.766, -10.587], [-4.777, 4.587, -10.152], [-9.571, 1.842, -10.076], [-6.379, 1.866, -10.04], [-3.184, 1.869, -10.018], [-8.0, 4.594, -10.033], [-1.55, 4.582, -10.02], [-4.781, 4.611, -8.175], [-9.56, 1.846, -8.094], [-6.377, 1.828, -8.09], [-7.955, 4.604, -8.082], [-3.193, 1.827, -8.071], [-1.601, 4.606, -8.068], [-4.785, 2.766, -7.479], [-1.589, 2.755, -7.456], [-9.561, 0.009, -7.458], [-7.972, 2.756, -7.457], [-6.364, 5.518, -7.46], [-3.196, 5.515, -7.454], [-6.369, -0.002, -5.51], [-7.969, 2.76, -5.504], [-3.195, -0.005, -5.505], [-4.784, 2.768, -5.521], [0.003, -0.001, -5.504], [-1.594, 2.758, -5.503], [-7.969, 4.602, -4.871], [0.001, 1.84, -4.868], [-4.783, 4.6, -4.863], [-6.374, 1.842, -4.873], [-1.594, 4.601, -4.872], [-3.191, 1.842, -4.874], [-7.971, 4.602, -2.917], [0.0, 1.841, -2.917], [-4.783, 4.602, -2.917], [-6.377, 1.841, -2.917], [-1.594, 4.602, -2.917], [-3.188, 1.841, -2.917], [-6.377, 0.0, -2.277], [-7.971, 2.761, -2.277], [-3.188, 0.0, -2.277], [-4.783, 2.761, -2.277], [0.0, 0.0, -2.277], [-1.594, 2.761, -2.277], [-6.377, 0.0, -0.32], [-7.971, 2.761, -0.32], [-3.188, 0.0, -0.32], [-4.783, 2.761, -0.32], [0.0, 0.0, -0.32], [-1.594, 2.761, -0.32], [-7.971, 4.602, 0.32], [0.0, 1.841, 0.32], [-4.783, 4.602, 0.32], [-6.377, 1.841, 0.32], [-1.594, 4.602, 0.32], [-3.188, 1.841, 0.32], [-7.971, 4.602, 2.277], [0.0, 1.841, 2.277], [-4.783, 4.602, 2.277], [-6.377, 1.841, 2.277], [-1.594, 4.602, 2.277], [-3.188, 1.841, 2.277], [-6.377, 0.0, 2.917], [-7.971, 2.761, 2.917], [-3.188, 0.0, 2.917], [-4.783, 2.761, 2.917], [0.0, 0.0, 2.917], [-1.594, 2.761, 2.917], [-6.371, 0.023, 4.876], [-7.968, 2.779, 4.87], [-3.186, 0.019, 4.875], [-4.781, 2.782, 4.88], [0.001, 0.022, 4.874], [-1.592, 2.781, 4.879], [-7.967, 4.622, 5.49], [0.006, 1.866, 5.505], [-4.777, 4.626, 5.513], [-6.376, 1.866, 5.509], [-1.594, 4.626, 5.508], [-3.187, 1.859, 5.515], [-7.964, 4.637, 7.439], [-9.548, 1.884, 7.469], [-6.384, 1.886, 7.475], [-3.185, 1.875, 7.47], [-3.182, 5.559, 8.13], [-1.588, 4.649, 7.469], [-4.779, 4.648, 7.476], [-6.379, 0.044, 8.073], [-9.551, 0.041, 8.064], [-7.967, 2.813, 8.11], [-1.586, 2.801, 8.099], [-4.78, 2.801, 8.112], [-1.573, 2.815, 10.021], [-4.784, 2.812, 10.038], [-6.459, 5.574, 10.047], [-9.47, 5.569, 10.037], [-7.973, 2.941, 10.108], [-7.964, 4.752, 10.687], [-3.168, 1.9, 10.729], [-4.77, 4.636, 10.833], [-1.589, 4.628, 10.826], [-0.027, 1.961, 10.876], [-6.341, 1.976, 10.907], [-3.176, 5.564, 10.099], [-3.186, 5.381, 13.315], [-7.987, 5.372, 12.941], [-7.896, 2.6, 12.974], [-5.5, 1.172, 13.104], [-3.188, 2.601, 13.084], [-0.878, 1.171, 13.075], [-0.835, 3.985, 13.108], [-5.514, 3.995, 13.1], [-3.962, 1.249, 15.338], [-8.773, 3.984, 15.309], [-8.757, 1.228, 15.289], [-3.914, 4.004, 15.294], [-1.561, 5.396, 15.353], [-6.298, 5.33, 15.379], [-6.502, 2.577, 15.198], [-1.586, 2.596, 15.223], [-9.542, 5.393, 17.488], [-4.816, 5.384, 17.521], [-4.826, 2.689, 17.475], [-9.593, 2.586, 17.47], [-2.437, 1.257, 17.544], [-7.179, 1.26, 17.483], [-2.404, 3.997, 17.52], [-7.24, 4.003, 17.541], [-7.996, 2.608, 19.686], [-3.244, 2.65, 19.662], [-3.194, 5.362, 19.756], [-7.977, 5.475, 19.724], [-0.778, 4.033, 19.653], [-5.614, 4.035, 19.698], [-0.842, 1.266, 19.725], [-5.549, 1.249, 19.638]]}}, {"contact_face": "(110)", "contact_strains_percent": [1.7, -4.0], "area_angstrom2": 61.6, "formula": "Ga62N63Pd46V15", "electron_barrier_eV": 1.25, "hole_barrier_eV": 1.91, "interface_energy_J_per_m2": 1.54, "rough_electron_barrier_at_the_opposite_face_eV": 1.13, "k_mesh": [6, 2, 1], "largest_force_eV_per_angstrom": 0.096, "relaxation_settled": true, "thickest_mixed_layer_angstrom": 0.7, "contact_atoms": 61, "contact_atoms_over_3.6_angstrom_from_the_semiconductors": 48, "structure_from_the_learned_potential": {"lattice_angstrom": [[0.0, 5.523, 0.0], [-11.159, -2.761, 0.0], [-4.826, -0.982, 38.059]], "species": ["Pd", "Pd", "Pd", "V", "V", "V", "Pd", "Pd", "Pd", "Pd", "Pd", "Pd", "Pd", "V", "V", "Pd", "Pd", "N", "N", "N", "N", "N", "N", "N", "Ga", "Ga", "Ga", "Ga", "Ga", "Ga", "V", "N", "N", "N", "N", "N", "N", "N", "Ga", "Ga", "Ga", "Ga", "Ga", "Ga", "Ga", "N", "N", "N", "N", "N", "N", "N", "Ga", "Ga", "Ga", "Ga", "Ga", "Ga", "Ga", "N", "N", "N", "N", "N", "N", "N", "Ga", "Ga", "Ga", "Ga", "Ga", "Ga", "Ga", "N", "N", "N", "N", "N", "N", "N", "Ga", "Ga", "Ga", "Ga", "Ga", "Ga", "Ga", "N", "N", "N", "N", "N", "N", "N", "Ga", "Ga", "Ga", "Ga", "Ga", "Ga", "Ga", "N", "N", "N", "N", "N", "N", "N", "Ga", "Ga", "Ga", "Ga", "Ga", "Ga", "Ga", "N", "N", "N", "N", "N", "N", "N", "Ga", "Ga", "Ga", "Ga", "Ga", "Ga", "Ga", "N", "N", "N", "N", "N", "N", "N", "Ga", "Ga", "Ga", "Ga", "Ga", "Ga", "Ga", "Pd", "Pd", "Pd", "Pd", "Pd", "Pd", "Pd", "Pd", "Pd", "Pd", "V", "V", "V", "Pd", "Pd", "Pd", "Pd", "Pd", "Pd", "V", "V", "V", "Pd", "Pd", "Pd", "Pd", "Pd", "Pd", "Pd", "Pd", "Pd", "V", "V", "V", "Pd", "Pd", "Pd", "Pd", "Pd", "Pd", "Pd", "Pd", "Pd"], "cartesian_positions_angstrom": [[-5.326, 2.858, -15.353], [-9.002, 0.095, -15.354], [-1.585, 0.101, -15.291], [-1.581, 2.835, -15.269], [-9.003, 2.84, -15.256], [-5.319, 0.079, -15.25], [-10.839, 1.461, -13.958], [-3.49, 4.224, -13.954], [-10.821, -1.287, -13.94], [-3.505, 1.478, -13.937], [-7.148, 1.464, -13.868], [-7.181, -1.3, -13.865], [-1.58, 2.866, -12.669], [-9.205, 0.101, -12.591], [-5.129, 2.858, -12.592], [-5.318, 0.055, -12.537], [-9.012, 2.811, -12.54], [-9.538, -0.01, -10.76], [-4.802, 2.752, -10.76], [-6.331, -0.015, -10.613], [-8.009, 2.745, -10.609], [-1.59, 2.852, -10.509], [-0.103, 5.486, -10.458], [-3.081, -0.036, -10.458], [-11.159, -0.923, -10.08], [-3.181, 1.839, -10.079], [-7.903, -0.958, -10.062], [-6.436, 1.803, -10.061], [-4.749, -0.921, -10.012], [-9.593, 1.841, -10.013], [-1.592, 4.621, -10.032], [-11.138, -0.909, -8.11], [-3.205, 1.852, -8.109], [-7.972, -0.912, -8.105], [-6.37, 1.849, -8.104], [-9.558, 1.824, -8.073], [-4.784, -0.938, -8.072], [-1.592, 4.606, -8.1], [-1.591, 2.743, -7.473], [-3.203, 0.012, -7.465], [-11.14, -2.749, -7.466], [-6.379, 0.004, -7.459], [-7.964, 2.766, -7.46], [-9.557, -0.006, -7.44], [-4.785, 2.756, -7.439], [-9.562, -0.002, -5.498], [-6.377, 0.001, -5.509], [-7.968, 2.762, -5.51], [-3.186, 0.002, -5.516], [-4.782, 2.76, -5.498], [-0.0, 0.003, -5.516], [-1.593, 2.759, -5.522], [0.001, 1.841, -4.866], [-7.968, -0.922, -4.864], [-9.564, 1.843, -4.868], [-4.781, -0.918, -4.868], [-6.377, 1.84, -4.864], [-1.592, 4.601, -4.873], [-3.186, 1.841, -4.866], [0.0, 1.841, -2.917], [-7.971, -0.92, -2.917], [-9.565, 1.841, -2.917], [-4.783, -0.92, -2.917], [-6.377, 1.841, -2.917], [-1.594, 4.602, -2.917], [-3.188, 1.841, -2.917], [-9.565, 0.0, -2.277], [-6.377, 0.0, -2.277], [-7.971, 2.761, -2.277], [-3.188, 0.0, -2.277], [-4.783, 2.761, -2.277], [0.0, 0.0, -2.277], [-1.594, 2.761, -2.277], [-9.565, 0.0, -0.32], [-6.377, 0.0, -0.32], [-7.971, 2.761, -0.32], [-3.188, 0.0, -0.32], [-4.783, 2.761, -0.32], [0.0, 0.0, -0.32], [-1.594, 2.761, -0.32], [0.0, 1.841, 0.32], [-7.971, -0.92, 0.32], [-9.565, 1.841, 0.32], [-4.783, -0.92, 0.32], [-6.377, 1.841, 0.32], [-1.594, 4.602, 0.32], [-3.188, 1.841, 0.32], [0.0, 1.841, 2.277], [-7.971, -0.92, 2.277], [-9.565, 1.841, 2.277], [-4.783, -0.92, 2.277], [-6.377, 1.841, 2.277], [-1.594, 4.602, 2.277], [-3.188, 1.841, 2.277], [-9.565, 0.0, 2.917], [-6.377, 0.0, 2.917], [-7.971, 2.761, 2.917], [-3.188, 0.0, 2.917], [-4.783, 2.761, 2.917], [0.0, 0.0, 2.917], [-1.594, 2.761, 2.917], [-9.574, -0.0, 4.877], [-6.379, -0.004, 4.875], [-7.977, 2.76, 4.874], [-3.183, -0.0, 4.877], [-4.78, 2.76, 4.874], [-0.004, 0.0, 4.877], [-1.594, 2.762, 4.877], [-0.007, 1.838, 5.516], [-7.98, -0.92, 5.498], [-9.573, 1.84, 5.508], [-4.777, -0.92, 5.498], [-6.378, 1.843, 5.488], [-1.59, 4.6, 5.516], [-3.183, 1.84, 5.508], [-6.379, 1.846, 7.445], [-4.776, -0.921, 7.459], [-7.984, -0.921, 7.459], [-3.182, 1.836, 7.471], [-9.577, 1.837, 7.471], [-0.018, 1.838, 7.48], [-1.583, 4.599, 7.481], [-6.38, 0.004, 8.044], [-4.781, 2.756, 8.066], [-7.978, 2.755, 8.067], [-9.584, -0.005, 8.094], [-3.176, -0.005, 8.095], [-1.602, 2.767, 8.126], [0.002, 0.006, 8.126], [-6.382, 0.01, 9.996], [-4.779, 2.746, 10.028], [-7.982, 2.744, 10.028], [-9.606, -0.022, 10.055], [-3.161, -0.022, 10.056], [-1.63, 2.774, 10.102], [-11.135, -2.747, 10.103], [-8.014, -0.94, 10.659], [-6.38, 1.88, 10.684], [-4.755, -0.937, 10.664], [-9.567, 1.819, 10.747], [-3.197, 1.818, 10.749], [-1.571, 4.623, 10.802], [-0.036, 1.86, 10.804], [-6.404, -0.02, 12.414], [-3.922, 0.822, 12.944], [-8.886, 0.82, 12.951], [-0.62, 3.406, 12.979], [-1.027, 0.645, 12.982], [-4.731, 3.446, 13.02], [-8.093, 3.454, 13.024], [-2.649, 4.504, 14.41], [-6.414, 1.775, 14.389], [-10.168, -1.015, 14.42], [-10.205, 2.04, 14.558], [-2.614, 2.041, 14.558], [-6.41, -0.935, 14.66], [-4.476, 0.473, 15.8], [-8.345, 0.476, 15.805], [-4.588, 3.227, 15.835], [-8.234, 3.227, 15.839], [-0.916, 0.487, 15.864], [-0.747, 3.248, 15.865], [-2.696, 4.589, 17.209], [-6.408, 1.818, 17.154], [-10.122, -0.933, 17.211], [-10.128, 1.915, 17.235], [-2.695, 1.915, 17.233], [-6.41, -0.843, 17.228], [-0.81, 3.254, 18.612], [-4.533, 0.49, 18.595], [-8.239, 3.251, 18.6], [-0.854, 0.493, 18.612], [-4.583, 3.25, 18.6], [-8.288, 0.49, 18.596], [-2.694, 1.884, 19.991], [-6.41, -0.88, 20.048], [-10.124, 1.884, 19.99], [-10.126, -0.91, 19.97], [-2.694, 4.613, 19.971], [-6.41, 1.844, 19.972], [-0.839, 0.486, 21.364], [-4.561, 3.246, 21.35], [-8.283, 0.483, 21.356], [-0.822, 3.246, 21.365], [-4.539, 0.482, 21.355], [-8.261, 3.245, 21.352]]}, "structure_relaxed_in_r2scan": {"lattice_angstrom": [[0.0, 5.523, 0.0], [-11.159, -2.761, 0.0], [-4.817, -1.015, 38.081]], "species": ["Pd", "Pd", "Pd", "V", "V", "V", "Pd", "Pd", "Pd", "Pd", "Pd", "Pd", "Pd", "V", "V", "Pd", "Pd", "N", "N", "N", "N", "N", "N", "N", "Ga", "Ga", "Ga", "Ga", "Ga", "Ga", "V", "N", "N", "N", "N", "N", "N", "N", "Ga", "Ga", "Ga", "Ga", "Ga", "Ga", "Ga", "N", "N", "N", "N", "N", "N", "N", "Ga", "Ga", "Ga", "Ga", "Ga", "Ga", "Ga", "N", "N", "N", "N", "N", "N", "N", "Ga", "Ga", "Ga", "Ga", "Ga", "Ga", "Ga", "N", "N", "N", "N", "N", "N", "N", "Ga", "Ga", "Ga", "Ga", "Ga", "Ga", "Ga", "N", "N", "N", "N", "N", "N", "N", "Ga", "Ga", "Ga", "Ga", "Ga", "Ga", "Ga", "N", "N", "N", "N", "N", "N", "N", "Ga", "Ga", "Ga", "Ga", "Ga", "Ga", "Ga", "N", "N", "N", "N", "N", "N", "N", "Ga", "Ga", "Ga", "Ga", "Ga", "Ga", "Ga", "N", "N", "N", "N", "N", "N", "N", "Ga", "Ga", "Ga", "Ga", "Ga", "Ga", "Ga", "Pd", "Pd", "Pd", "Pd", "Pd", "Pd", "Pd", "Pd", "Pd", "Pd", "V", "V", "V", "Pd", "Pd", "Pd", "Pd", "Pd", "Pd", "V", "V", "V", "Pd", "Pd", "Pd", "Pd", "Pd", "Pd", "Pd", "Pd", "Pd", "V", "V", "V", "Pd", "Pd", "Pd", "Pd", "Pd", "Pd", "Pd", "Pd", "Pd"], "cartesian_positions_angstrom": [[-5.335, 2.952, -15.372], [-9.005, 0.193, -15.373], [-1.59, 0.203, -15.268], [-1.592, 2.816, -15.262], [-8.997, 2.829, -15.263], [-5.342, 0.068, -15.262], [-10.863, 1.5, -13.96], [-3.477, 4.258, -13.957], [-10.761, -1.254, -13.934], [-3.579, 1.504, -13.933], [-7.098, 1.493, -13.909], [-7.243, -1.268, -13.909], [-1.589, 2.848, -12.68], [-9.25, 0.164, -12.61], [-5.094, 2.919, -12.61], [-5.346, 0.006, -12.551], [-8.996, 2.766, -12.55], [-9.535, -0.02, -10.763], [-4.81, 2.741, -10.763], [-6.326, -0.02, -10.611], [-8.019, 2.741, -10.611], [-1.593, 2.839, -10.517], [-0.102, 5.48, -10.439], [-3.085, -0.042, -10.439], [-11.156, -0.924, -10.075], [-3.19, 1.837, -10.075], [-7.903, -0.961, -10.07], [-6.442, 1.8, -10.07], [-4.758, -0.933, -10.012], [-9.588, 1.829, -10.012], [-1.593, 4.617, -10.078], [-11.142, -0.916, -8.104], [-3.204, 1.845, -8.104], [-7.974, -0.918, -8.102], [-6.372, 1.843, -8.102], [-9.565, 1.816, -8.067], [-4.782, -0.945, -8.068], [-1.594, 4.595, -8.117], [-1.593, 2.747, -7.472], [-3.194, -0.0, -7.468], [-11.153, -2.761, -7.468], [-6.379, -0.002, -7.464], [-7.967, 2.76, -7.464], [-9.558, -0.014, -7.436], [-4.788, 2.747, -7.436], [-9.564, -0.006, -5.494], [-6.377, -0.002, -5.51], [-7.97, 2.759, -5.51], [-3.185, -0.001, -5.514], [-4.784, 2.756, -5.494], [-0.003, -0.001, -5.514], [-1.594, 2.76, -5.518], [-0.001, 1.838, -4.867], [-7.967, -0.925, -4.865], [-9.565, 1.84, -4.869], [-4.782, -0.921, -4.869], [-6.38, 1.837, -4.865], [-1.594, 4.6, -4.87], [-3.186, 1.838, -4.867], [0.0, 1.841, -2.917], [-7.971, -0.92, -2.917], [-9.565, 1.841, -2.917], [-4.783, -0.92, -2.917], [-6.377, 1.841, -2.917], [-1.594, 4.602, -2.917], [-3.188, 1.841, -2.917], [-9.565, 0.0, -2.277], [-6.377, 0.0, -2.277], [-7.971, 2.761, -2.277], [-3.188, 0.0, -2.277], [-4.783, 2.761, -2.277], [0.0, 0.0, -2.277], [-1.594, 2.761, -2.277], [-9.565, 0.0, -0.32], [-6.377, 0.0, -0.32], [-7.971, 2.761, -0.32], [-3.188, 0.0, -0.32], [-4.783, 2.761, -0.32], [0.0, 0.0, -0.32], [-1.594, 2.761, -0.32], [0.0, 1.841, 0.32], [-7.971, -0.92, 0.32], [-9.565, 1.841, 0.32], [-4.783, -0.92, 0.32], [-6.377, 1.841, 0.32], [-1.594, 4.602, 0.32], [-3.188, 1.841, 0.32], [0.0, 1.841, 2.277], [-7.971, -0.92, 2.277], [-9.565, 1.841, 2.277], [-4.783, -0.92, 2.277], [-6.377, 1.841, 2.277], [-1.594, 4.602, 2.277], [-3.188, 1.841, 2.277], [-9.565, 0.0, 2.917], [-6.377, 0.0, 2.917], [-7.971, 2.761, 2.917], [-3.188, 0.0, 2.917], [-4.783, 2.761, 2.917], [0.0, 0.0, 2.917], [-1.594, 2.761, 2.917], [-9.574, 0.0, 4.872], [-6.379, -0.0, 4.87], [-7.978, 2.761, 4.87], [-3.183, 0.0, 4.872], [-4.779, 2.761, 4.87], [-0.004, 0.003, 4.873], [-1.594, 2.764, 4.873], [-0.008, 1.84, 5.518], [-7.98, -0.918, 5.497], [-9.576, 1.84, 5.509], [-4.778, -0.918, 5.497], [-6.379, 1.846, 5.49], [-1.59, 4.601, 5.519], [-3.182, 1.84, 5.509], [-6.381, 1.85, 7.442], [-4.779, -0.917, 7.451], [-7.983, -0.917, 7.451], [-3.182, 1.837, 7.465], [-9.58, 1.838, 7.465], [-0.018, 1.84, 7.477], [-1.585, 4.601, 7.477], [-6.381, 0.006, 8.045], [-4.777, 2.76, 8.07], [-7.986, 2.76, 8.07], [-9.584, -0.005, 8.104], [-3.18, -0.005, 8.105], [-1.603, 2.768, 8.136], [-0.0, 0.008, 8.136], [-6.383, 0.011, 9.995], [-4.774, 2.749, 10.025], [-7.991, 2.748, 10.024], [-9.6, -0.029, 10.056], [-3.168, -0.03, 10.056], [-1.633, 2.774, 10.104], [-11.133, -2.747, 10.105], [-8.006, -0.939, 10.681], [-6.382, 1.892, 10.647], [-4.764, -0.938, 10.685], [-9.571, 1.812, 10.771], [-3.194, 1.81, 10.772], [-1.568, 4.624, 10.821], [-0.041, 1.863, 10.824], [-6.398, 0.076, 12.416], [-3.891, 0.849, 12.966], [-8.909, 0.846, 12.972], [-0.611, 3.39, 12.977], [-1.03, 0.628, 12.976], [-4.813, 3.487, 13.054], [-8.0, 3.491, 13.056], [-2.653, 4.463, 14.387], [-6.409, 1.761, 14.46], [-10.158, -1.058, 14.395], [-10.216, 2.04, 14.549], [-2.594, 2.042, 14.547], [-6.406, -0.873, 14.687], [-4.422, 0.469, 15.818], [-8.39, 0.468, 15.822], [-4.596, 3.229, 15.854], [-8.217, 3.228, 15.856], [-0.947, 0.482, 15.866], [-0.71, 3.243, 15.866], [-2.694, 4.558, 17.234], [-6.408, 1.794, 17.201], [-10.124, -0.965, 17.232], [-10.129, 1.974, 17.257], [-2.686, 1.974, 17.258], [-6.406, -0.792, 17.23], [-0.755, 3.249, 18.627], [-4.484, 0.48, 18.609], [-8.174, 3.244, 18.623], [-0.901, 0.486, 18.626], [-4.64, 3.243, 18.623], [-8.332, 0.48, 18.61], [-2.696, 1.921, 20.013], [-6.408, -0.84, 20.112], [-10.118, 1.924, 20.013], [-10.114, -0.995, 19.98], [-2.702, 4.529, 19.98], [-6.408, 1.754, 19.986], [-0.889, 0.48, 21.354], [-4.623, 3.239, 21.38], [-8.327, 0.471, 21.383], [-0.767, 3.241, 21.352], [-4.489, 0.47, 21.381], [-8.193, 3.24, 21.379]]}}], "notes_on_the_results": {"notes": ["the search could add or remove atoms at the chemical potentials given, as if from a reservoir, and the interface energy includes what that gained; had the two crystals been their only source, with pure elements left over, the same cells would give 1.56 J/m², or less if those elements reacted in turn"]}, "run_times": ["structure search with the learned potential PET-MAD, 3 runs (139 to 186 atoms): 520 to 778 s each on 16 vCPUs (AMD EPYC, Intel Xeon).", "r²SCAN relaxation in our DFT code, 3 runs (139 to 186 atoms): 431 to 526 s each on 16 vCPUs (AMD EPYC).", "r²SCAN single point in our DFT code (139 atoms): 614 s on 16 vCPUs (AMD EPYC).", "r²SCAN single point in our DFT code, 2 runs (156 to 186 atoms): 371 to 521 s each on 16 vCPUs (AMD EPYC)."]}